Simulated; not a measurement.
{"material": "Cmcm CaAg(111) on Im-3m Fe(110)", "family": "joints between two conductors", "design": {"substrate": "Fe", "film": "CaAg", "fit": 1}, "method": "One abrupt interface between two stoichiometric slabs in vacuum, at 0 K, with the film strained to the substrate. Indices are on the axes of each space group's standard setting. Each crystal was relaxed beforehand in r²SCAN+rVV10 in VASP. The learned potential PET-MAD ranked its faces and endings, and with D3 chose the arrangement, and but for magnetic metals and some other magnets set the film's thinning and inner displacements and each slab's far face, which DFT holds as they are. r²SCAN+rVV10 in our DFT code (PAW, 480 eV, dipole correction) relaxed up to 6 Å on each side of the interface, and the same atoms of each slab alone, for up to three pairs of endings. The values are those of the pair with the highest work of separation less the cost of its two cuts, which is the potential's less what the bare slabs gain in DFT.", "check_against_measurements": {"summary": "The works were compared with published values for 30 pairs. The 6 pairs of solid elements, whose values rest on estimated surface energies, were 0.27 J/m² off (root mean square), but the 24 of a metal on a carbide, nitride or boride, mostly measured as liquid drops and then raised by 28% (the median by which the solid metals' calculated surface energies exceed their liquids' measured surface tensions), were 1.3 J/m² too high on average, and their differences hardly beat predicting none (1.15 against 1.26 J/m²). The work functions of 41 faces, nearly all of elements, were 0.31 eV off, and 0.11 eV too low on average. Works between other compounds, and the distance, are unchecked. About a fifth of the library was added after this comparison: most of its magnets, ordered alloys and semimetals, every crystal of over 24 atoms, and those with Pr, Nd or a noble gas.", "properties": {"work of separation": {"bar": "missed, with an error in a change of 1.18 J/m², against a bar of 0.45 and 1.44 for predicting no change", "least_change_taken_as_resolved": "1.45 J/m²"}, "contact potential": {"bar": "missed, with an error in a change of 0.41 eV, against a bar of 0.30 and 0.82 for predicting no change", "least_change_taken_as_resolved": "0.45 eV"}}}, "warnings": ["Nothing tests how far the two crystals would react in time, or whether this interface could be grown. Other faces, endings or oxygen contents can give very different values."], "substrate": {"formula": "Fe", "space_group": "Im-3m", "lattice_lengths_A": [2.855, 2.855, 2.855], "face": "(110)", "cells_in_the_ending": 1, "outer_planes_before_relaxing": "Fe, Fe at 2.0 Å", "bare_work_function_eV": 5.01}, "film": {"formula": "CaAg", "space_group": "Cmcm", "lattice_lengths_A": [3.979, 11.276, 4.695], "face": "(111)", "cells_in_the_ending": 1, "outer_planes_before_relaxing": "CaAg, CaAg at 0.9 Å, CaAg at 3.0 Å", "on_the_relaxed_bare_face": "each element's outermost atom lies at a depth of 0.0 Å for Ag and 0.1 Å for Ca", "note": "The lattice lengths are the unstrained crystal's, and the bare levels the strained film's.", "bare_work_function_eV": 3.21}, "fit": "1 cell of CaAg(111) on 6 of Fe(110), with [1-10] along [001], in 34.6 Å² and 52 atoms; the film is strained by +1.1% and −4.8% in the plane and +2.1% along its normal", "values": {"work_of_separation_J_per_m2": 2.51, "shortest_distance_across_A": 2.62, "contact_potential_eV": -1.81}, "standard_errors": {}, "definitions": {"work_of_separation_J_per_m2": "The energy to part the interface into two relaxed slabs, with the film still strained.", "shortest_distance_across_A": "The shortest distance between an atom of the substrate and one of the film.", "contact_potential_eV": "The film's work function less the substrate's, on the bare faces that join."}, "search": ["the learned potential PET-MAD, with D3's dispersion, relaxed 32 placings, and has a work of separation of 2.84 J/m² for this one", "CaAg ends, before relaxing and in one cell of its face, in CaAg, CaAg at 0.9 Å, CaAg at 3.0 Å", "the potential has no spin, and was given Cr in place of Fe", "in the search, ferromagnetic Fe kept its bulk's structure throughout"], "other_endings": [], "bonding": "shortest distance across 2.62 Å (Ag–Fe, the film's atom first); contacts within 1.17 times their covalent radii and 0.7 Å of both atoms' shortest: Ag–Fe 20.2 per nm² at 2.62–3.02 Å, Ca–Fe 17.4 per nm² at 2.90–3.22 Å", "structure": {"cell_A": [[-3.297, -4.662, 0.0], [4.121, -4.662, 0.0], [0.0, 0.0, 35.84]], "symbols": "Fe Fe Fe Fe Fe Fe Fe Fe Fe Fe Fe Fe Fe Fe Fe Fe Fe Fe Fe Fe Fe Fe Fe Fe Fe Fe Fe Fe Fe Fe Fe Fe Fe Fe Fe Fe Ag Ca Ca Ag Ag Ca Ca Ag Ag Ca Ca Ag Ag Ca Ca Ag", "substrate_atoms": 36, "positions_from_the_learned_potential_A": [[0.82, -5.83, 6.89], [0.0, -6.99, 8.91], [0.82, -5.83, 10.93], [0.0, -6.99, 12.95], [0.82, -5.83, 14.97], [0.0, -6.99, 16.99], [-0.0, -3.5, 6.89], [-0.82, -4.66, 8.91], [0.0, -3.5, 10.93], [-0.82, -4.66, 12.95], [0.0, -3.5, 14.97], [-0.82, -4.66, 16.99], [-0.82, -1.17, 6.89], [-1.65, -2.33, 8.91], [-0.82, -1.17, 10.93], [-1.65, -2.33, 12.95], [-0.82, -1.17, 14.97], [-1.65, -2.33, 16.99], [2.47, -3.5, 6.89], [1.65, -4.66, 8.91], [2.47, -3.5, 10.93], [1.65, -4.66, 12.95], [2.47, -3.5, 14.97], [1.65, -4.66, 16.99], [-1.65, -5.83, 6.89], [0.82, -2.33, 8.91], [-1.65, -5.83, 10.93], [0.82, -2.33, 12.95], [-1.65, -5.83, 14.97], [0.82, -2.33, 16.99], [-2.47, -3.5, 6.89], [0.0, 0.0, 8.91], [-2.47, -3.5, 10.93], [0.0, 0.0, 12.95], [-2.47, -3.5, 14.97], [0.0, 0.0, 16.99], [1.58, -2.83, 28.95], [-3.26, -4.69, 28.84], [0.51, -5.58, 28.16], [-1.04, -2.79, 27.99], [2.82, -5.33, 26.1], [1.28, -2.55, 25.9], [-2.37, -3.42, 25.22], [0.2, -5.3, 25.0], [-0.06, -3.18, 23.1], [2.5, -5.09, 22.97], [-1.12, -5.93, 22.24], [1.43, -7.74, 22.04], [1.01, -5.93, 19.41], [-0.54, -3.11, 19.83], [3.18, -3.97, 19.64], [-1.75, -5.79, 19.23]], "relaxed_positions_A": [[0.82, -5.83, 6.89], [0.0, -6.99, 8.91], [0.82, -5.83, 10.93], [-0.0, -6.99, 12.96], [0.83, -5.83, 14.98], [-0.02, -7.01, 17.01], [0.0, -3.5, 6.89], [-0.82, -4.66, 8.91], [0.0, -3.5, 10.93], [-0.82, -4.66, 12.95], [-0.0, -3.5, 14.96], [-0.79, -4.62, 16.99], [-0.82, -1.17, 6.89], [-1.65, -2.33, 8.91], [-0.82, -1.17, 10.93], [-1.65, -2.33, 12.95], [-0.83, -1.17, 14.97], [-1.68, -2.31, 17.03], [2.47, -3.5, 6.89], [1.65, -4.66, 8.91], [2.47, -3.5, 10.93], [1.65, -4.66, 12.95], [2.47, -3.5, 14.97], [1.67, -4.65, 17.01], [-1.65, -5.83, 6.89], [0.82, -2.33, 8.91], [-1.65, -5.83, 10.93], [0.82, -2.33, 12.95], [-1.65, -5.83, 14.97], [0.8, -2.37, 16.97], [-2.47, -3.5, 6.89], [0.0, 0.0, 8.91], [-2.47, -3.5, 10.93], [0.0, -0.0, 12.95], [-2.47, -3.49, 14.96], [0.04, -0.02, 16.94], [1.59, -2.84, 28.95], [-3.25, -4.7, 28.85], [0.52, -5.59, 28.16], [-1.03, -2.81, 27.99], [2.83, -5.35, 26.1], [1.29, -2.57, 25.9], [-2.36, -3.43, 25.22], [0.21, -5.31, 25.01], [-0.09, -3.19, 23.09], [2.51, -5.09, 22.96], [-1.13, -5.94, 22.2], [1.43, -7.73, 22.03], [1.0, -5.92, 19.41], [-0.54, -3.1, 19.8], [3.18, -3.97, 19.58], [-1.75, -5.8, 19.16]], "largest_force_eV_per_A": 0.074}, "run_times": ["structure search with the learned potential PET-MAD and D3 (52 atoms): 77 s on 16 vCPUs (AMD EPYC).", "r²SCAN+rVV10 relaxation of a slab in our DFT code, 3 runs (16 to 52 atoms): 58 to 685 s each on 16 vCPUs (AMD EPYC, Intel Xeon).", "r²SCAN+rVV10 single point of a slab in our DFT code, 3 runs (16 to 52 atoms): 17 to 340 s each on 16 vCPUs (AMD EPYC)."]}